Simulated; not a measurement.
{"formula": "Sr3Pd3Cu2", "space_group": "Cmcm", "property": "orbital make-up of the electronic states", "method": {"name": "r²SCAN, with Löwdin's projections of the states", "program": "our DFT code", "known_error": "In our tests on 61 crystals, our DFT code and VASP agreed within 0.05 eV on a centre and 1 point on a share nine times in ten, but another choice of orbitals often changes a share by 10 to 60% of itself, and typically moves a centre by 0.1 eV, or by 0.3 for an early metal's d and 0.7 for a metal's p."}, "notes": ["Our DFT code projects the states on free atoms' orbitals, made orthogonal by Löwdin's method, and our own script averages over energy, so counts and shares are approximate.", "A shell's centre is the mean energy of the middle 80% of its filled states, over all its element's atoms, and its marks are the means around their 10% and 90% points. Its count includes its share of the bonds, so a formally empty shell has one too.", "Energies are from the Fermi level, and states are counted down to −12 eV. A shell may have gaps between its marks, so its centre is a mean and needn't be a level. Weight in a distant band can pull a mark far out, and the centre too.", "Densities of states are of both spins, and are converged to about 5%, except beside narrow peaks and in dips. Those at the Fermi level are averaged over about 0.1 eV, so beside a steep edge they take in its tail.", "The empty d shell of Sr is projected on for the shares, and not for the counts.", "The d shell of Sr is wide enough to take in part of the neighbours' states, so its weight at the Fermi level can be too high."], "caution": "Some of these results are doubtful; see the notes after them.", "structure": {"cell": {"a": 4.445, "b": 10.929, "c": 15.022}, "sites": [["Sr", "4c", 0, 0.1237, 0.25], ["Sr", "8f", 0, 0.4079, 0.1035], ["Pd", "4c", 0, 0.8197, 0.25], ["Pd", "8f", 0, 0.1201, 0.0394], ["Cu", "8f", 0, 0.2921, 0.5958]], "relaxed_in": "r²SCAN", "starting_structure": "a calculated one from the Alexandria database"}, "values": {"filled_shells": {"Pd 4d": {"electrons_per_atom": 9.7, "centre_eV": -2.64, "lower_mark_eV": -3.6, "upper_mark_eV": -1.5}, "Cu 3d": {"electrons_per_atom": 9.8, "centre_eV": -2.49, "lower_mark_eV": -3.4, "upper_mark_eV": -1.5}}, "states_at_the_fermi_level_per_eV_per_atom": 0.42, "mean_states_per_eV_per_atom_in_ranges_from_the_fermi_level": {"−1.5 to 0 eV": 0.64, "−0.3 to 0 eV": 0.32, "0 to 0.3 eV": 0.44, "0 to 1.5 eV": 0.45}, "shares_at_the_fermi_level_percent": {"Sr 4d": 40, "Pd 4d": 13, "Cu 3d": 5, "the rest": 41}, "states_at_the_fermi_level_per_eV_per_atom_of_its_element": {"Sr 4d": 0.45, "Pd 4d": 0.15, "Cu 3d": 0.087}}, "ground_state": {"method": "r²SCAN", "program": "our DFT code", "energy_above_hull_meV_per_atom": 64, "magnetic_order": "none"}, "notes_on_the_results": {"notes": ["Within 1.5 eV of the Fermi level the density of states, per eV and atom and averaged over about 0.1 eV, is highest (2.82) at the lower end of that range. Within 1.5 eV of the Fermi level it is lowest (0.28) at −0.30 eV.", "The rest of the states lies in shells that aren't named, such as most elements' outer s, or in no orbital, as between the atoms. At the Fermi level it is so large that the named shells are a poor description. Most metals' empty p shells aren't projected on, so their neighbours' counts and shares take in part of that weight."]}, "run_times": {"this_property": ["Our DFT code, r²SCAN single point with density of states, 2 runs (16 atoms, 243 k-points, 1,280-point k-mesh for the density of states): 54 s to 2.7 min each on 16 vCPUs.", "Of these, the runs added for the analysis of the shells (methods run: r²SCAN) used 14 vCPU-minutes.", "Of these, the runs added for the analysis of the Fermi level (methods run: r²SCAN) used 43 vCPU-minutes.", "A calculation may also rest on runs that weren't added for it."]}}